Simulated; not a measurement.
{"formula": "HgS", "space_group": "Pmmn", "property": "Bader charges", "method": {"name": "r²SCAN+rVV10, with Bader's analysis of the density", "program": "our DFT code", "known_error": "In our tests on over 100 crystals, our DFT code's and VASP's mean charges of an element differed by 0.01 e in the median, and by about 0.3 e at most, in perchlorates, where our DFT code's match a calculation with all the electrons."}, "notes": ["A Bader charge is not an oxidation state: in a salt it's usually smaller, and in an alloy it also counts how the atoms share the space.", "Our own script averages the atoms' charges, and gives any maximum of the density on a bond between two like atoms of a non-metal or metalloid to those atoms.", "The values leave out spin–orbit coupling."], "caution": "The crystal's structure or ground state is in some doubt; see the notes after the results.", "values": {"mean_charges_e": {"Hg": 0.55, "S": -0.55}, "mean_basin_volumes_Å3": {"Hg": 24.4, "S": 25.9}}, "structure": {"origin_choice": 2, "cell": {"a": 4.221, "b": 12.604, "c": 5.672}, "sites": [["Hg", "2a", 0.25, 0.25, 0.0005], ["Hg", "4e", 0.25, 0.6094, 0.572], ["S", "2b", 0.25, 0.75, 0.2569], ["S", "4e", 0.25, 0.0692, 0.2108]], "relaxed_in": "r²SCAN+rVV10", "starting_structure": "a calculated one from the Alexandria database"}, "ground_state": {"method": "r²SCAN+rVV10", "program": "our DFT code", "energy_above_hull_meV_per_atom": 120, "magnetic_order": "none"}, "notes_on_the_results": {"notes": ["The remaining notes are on the crystal's structure and ground state.", "The crystal's relaxation moved far from the starting structure.", "The crystal lies 120 meV per atom above another structure of this formula, a measured one (COD 9012082) in space group P3_221.", "In r²SCAN+rVV10, a gap as narrow as this crystal's is often half the real one, or less."]}, "run_times": {"this_property": ["Our DFT code, r²SCAN+rVV10 single point with Bader charges (12 atoms, 140 k-points): 30 s on 4 vCPUs (AMD EPYC)."]}}